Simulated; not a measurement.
{"formula": "Cs3PaU2As6", "space_group": "C2/m", "property": "relaxed structure and formation energy", "method": {"name": "r²SCAN+rVV10", "program": "dft", "known_error": "On compounds of Pa to Cm in our tests, with or without rVV10, it missed over 50 measured formation enthalpies by 0.07 to 0.08 eV per atom and 147 volumes by 2.2% on average. Its competing phases and elements may have used any of our builds. Put on one zero, their energies agreed within 0.13 meV per atom in nine of ten, but about one magnetic run in fifty ended in another state."}, "notes": ["A learned potential took the relaxation's first steps, and DFT finished it. No distortion of lower symmetry was looked for, except any that an order of spins or orbitals brings, so the crystal may be unstable against one.", "The values with spin–orbit coupling rest on a further run, with no atom moved and the spins started along c. All the others leave it out. With Pa to Cm we haven't tested the coupling's effect on the formation energy against measurement, and it can differ much between functionals and between programs.", "The hull is built from a list of measured and predicted phases of these elements, in the same method. Most of those were relaxed by a learned potential and then loosely by DFT, which in a few left the potential's cell as it was.", "In our tests the cohesive energies of Th to Cm missed by up to 1 eV per atom.", "A label such as Cs1 counts that element's sites, in the structure's order.", "Our list of phases has no other structure of this formula, so none was compared.", "Few compounds of Pa have been made, so a missing competing phase is likelier than usual.", "A partly filled 5f shell has several states in r²SCAN, and a calculation can end in one that is up to 0.1 eV per atom above the lowest, with another gap and another ranking of the magnetic orders.", "The moments on uranium are the spins alone, without the orbital moment, which opposes the spin and is usually as large or larger. The real moments on uranium, and their order, may be quite different, or they may vanish.", "Protactinium and uranium have no stable isotopes, so this crystal is radioactive.", "With spin–orbit coupling a gap in r²SCAN+rVV10 is usually too narrow, so it needn't be nearer the real one than the gap without.", "r²SCAN+rVV10 can choose the wrong magnetic order, or give one to a crystal that really has none."], "caution": "Some of these results are doubtful; see the notes after them.", "structure": {"cell": {"a": 7.39, "b": 12.8, "c": 8.644, "beta": 106.56}, "sites": [["Cs", "2a", 0, 0, 0], ["Cs", "4g", 0, 0.3338, 0], ["Pa", "2d", 0, 0.5, 0.5], ["U", "4h", 0, 0.1667, 0.5], ["As", "4i", 0.222, 0, 0.6705], ["As", "8j", 0.2243, 0.3326, 0.6707]], "relaxed_in": "r²SCAN+rVV10", "before_relaxation": {"source": "a calculated one from the Alexandria database", "space_group": "C2/m", "cell": {"a": 7.461, "b": 12.922, "c": 8.695, "beta": 106.62}, "sites": [["Cs", "2a", 0, 0, 0], ["Cs", "4g", 0, 0.334, 0], ["Pa", "2d", 0, 0.5, 0.5], ["U", "4h", 0, 0.1667, 0.5], ["As", "4i", 0.2202, 0, 0.6674], ["As", "8j", 0.2237, 0.3322, 0.6677]]}}, "values": {"formation_energy_eV_per_atom": -0.874, "energy_above_hull_meV_per_atom": 42, "cohesive_energy_eV_per_atom": 4.17, "band_gap_eV": 0.82, "gap_is_direct": false, "least_direct_gap_eV": 0.85, "density_g_per_cm3": 6.59, "volume_Å3_per_atom": 32.65, "magnetic_order": "antiferromagnetic", "kind_of_order_is_decided_in_this_method": true, "net_moment_μB_per_formula_unit": 0.0, "formation_energy_with_spin_orbit_eV_per_atom": -0.896, "band_gap_with_spin_orbit_eV": 0.72, "dimensions_of_bonding": 3, "is_polar": false, "nearest_neighbours_Å": {"U–As": 2.84, "Pa–As": 2.85, "Cs–As": 3.67}, "neighbours": {"Cs1": "6 As (2 at 3.67 and 4 at 3.68 Å)", "Cs2": "6 As (2 at 3.67 and 4 at 3.68 Å)", "Pa": "6 As at 2.85 Å [PaAs₆ octahedron, angles 82 to 98°]", "U": "6 As at 2.84 Å [UAs₆ octahedron, angles 82 to 97°]", "As1": "2 U at 2.84 Å, 1 Pa at 2.85 Å and 3 Cs (1 at 3.67 and 2 at 3.68 Å)", "As2": "2 U at 2.84 Å, 1 Pa at 2.85 Å and 3 Cs (1 at 3.67 and 2 at 3.68 Å)"}, "lowest_mixture_of_other_formulas": [{"formula": "CsAs", "space_group": "P2_12_12_1", "share_of_atoms": 0.333, "formation_energy_eV_per_atom": -0.621, "structure_is_by_analogy": true}, {"formula": "UAs", "space_group": "R-3m", "share_of_atoms": 0.333, "formation_energy_eV_per_atom": -1.139, "structure_is_from": "the Materials Project"}, {"formula": "CsPaAs2", "space_group": "R-3m", "share_of_atoms": 0.333, "formation_energy_eV_per_atom": -0.987, "structure_is_from": "Alexandria"}], "energy_above_that_mixture_meV_per_atom": 42}, "notes_on_the_results": {"notes": ["Through its 6 As, Pa shares edges with 6 U. Through its 6 As, U shares edges with 3 Pa and 3 U. That count leaves out Cs.", "The formation energy is relative to bcc Cs, tetragonal Pa, α-U and grey As.", "The CsAs in the mixture lies 23 meV per atom below a measured form, which is in space group P-62m (COD 7222736).", "The band gap is indirect, from a point near k = (0.14, 1, 0.3) to the zone-boundary point k = (0.5, 0.5, 0). The least direct gap lies at the zone-boundary point k = (0, 1, 0.5). Here k is in the reciprocal axes of the conventional cell.", "Spin–orbit coupling changes the gap by at most a third, and on average narrows the direct gaps by under a third of the least one, so the bands are taken not to be inverted by it.", "At its size, the gap in r²SCAN+rVV10 is typically 20 to 40% too narrow, by our tests, and can be under half the real one."]}, "run_times": {"relaxation_and_ground_state": ["The learned potential PET-OMat, first guess at the structure, which DFT may not use (12 atoms): 8 s on 4 vCPUs (Intel Xeon).", "r²SCAN+rVV10 single point, 2 runs (12 atoms): 19 s (48 k-points, light settings) and 32 s (3×3×3 k-mesh, spin-polarised) on 4 vCPUs (Intel Xeon).", "r²SCAN+rVV10 single point, 17 runs (spin-polarised): from 17 s to 54 s (both of those: 24 atoms, 24 k-points, light settings) on 16 vCPUs, summing to 9.4 min.", "r²SCAN+rVV10 relaxation, 3 runs (12 atoms, spin-polarised): from 51 s (100 k-points, 2 steps) to 2.8 min (48 k-points, 5 steps) on 16 vCPUs, summing to 4.5 min.", "r²SCAN+rVV10 single point (12 atoms, 3×3×3 k-mesh, spin-polarised): 99 s on 4 vCPUs (Intel Xeon).", "r²SCAN+rVV10 single point with band energies, 4 runs (12 atoms, spin-polarised): from 22 s (32 k-points, bands at 11 k-points) to 2.2 min (100 k-points, bands at 69 k-points) on 16 vCPUs (Intel Xeon), summing to 5.9 min.", "r²SCAN+rVV10+SOC single point with band energies, 2 runs (12 atoms, 32 k-points): 98 s (bands at 11 k-points) and 2.2 min (with a search for the band edges over many further k-points) on 16 vCPUs (Intel Xeon).", "Together these used 6.5 vCPU-hours."]}}